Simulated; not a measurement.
{"material": "amorphous Al₀.₆Si₀.₄O₀.₆₈N₀.₆₈ on Si", "family": "amorphous insulators on silicon, germanium and other cubic channels", "design": {"channel": "Si", "host": "Al", "guest": "Si", "share": 0.4, "nitrogen": 0.5}, "what": "band alignment of amorphous Al₀.₆Si₀.₄O₀.₆₈N₀.₆₈ and Si(001), as the mean of 10 stacks", "method": "A stack is periodic, with two abrupt interfaces on Si(001), and has no native oxide, interlayer, hydrogen or fixed charge. The insulator has just enough extra anions to take the electrons of the faces' cut bonds. The insulator was melted and quenched between the faces by the learned potential PET-MAD, with every mass set to 25 u, under restraints that keep the channel whole, its back bonds free of anions, the anions apart and the film unpolarised. Then r²SCAN relaxed it for up to about eight steps at one k-point, with the channel's inner planes held, and lined up the two sides by the potentials at their atoms. The insulator's edges are medians over 6 cells of the glass alone, which PET-MAD quenched and r²SCAN relaxed. They are from PBE0 with 1/ε∞ of exact exchange, in one snapshot of PET-MAD's zero-point and 300 K vibrations. The channel's edges are HSE06's at r²SCAN's lattice, with the valence edge raised as spin–orbit coupling raises r²SCAN's. The code is our DFT code, but for the channel's lattice and spin–orbit shift and the glass's ε∞, which are VASP's. The optical permittivity is from r²SCAN in VASP.", "check_against_measurements": {"summary": "This method failed its check, against internal photoemission from one group on 12 channels and photoemission from seven groups on silicon. Between channels, a change in the insulator's conduction edge over the channel's valence edge was 0.68 eV off (root mean square), where 0.5 was allowed and predicting no change gives 0.70. A change of insulator was 0.69 eV off for electrons, against 0.64, and 0.87 for holes, against 0.92. Without silica, both were about twice as far off as predicting no change. Against internal photoemission, the conduction edges of insulators other than silica lay 0.5 eV too low on silicon, on average, and 0.5 eV too high on germanium. Barriers for holes were 0.7 eV too high on average, and Al₂O₃'s and HfO₂'s on silicon 0.9 to 2.3 eV too high. Nine of the alloy channels weren't compared, SiGe among them. The channel's gap, which the barrier for electrons subtracts, is unchecked, as are the density, the permittivity and the bonds.", "properties": {}}, "caveats": ["The potential feels no long-range field, and it sets where the ions near the interface end up, and so the interface's dipole. Melting eight pairs again in r²SCAN moved their mean barriers by up to 0.7 eV, and the standard errors leave that out.", "A stack has a gap if r²SCAN gives it over 0.3 eV at its one k-point. The others are averaged in, and the mean is unsound if they are the majority.", "By our own rule, a cell is partly crystallised if its cations' strongest Bragg peak is over half a perfect crystal's. Glassy ones have 0.15 to 0.4 of it, and some lie between.", "The hybrid's gaps of these glasses can miss those of real films by about 2 eV either way. Silica's is 9.9 eV against a measured 8.9 (Afanas'ev and Stesmans, 2000)."], "why_null": "On silicon, melts by this potential put the conduction edges of Al₂O₃, AlN and ZrO₂ 0.9 to 1.7 eV below those from internal photoemission, so such melts' barriers are left null where the cations are mostly Al or mostly Zr.", "against_photoemission": "This very pair wasn't compared. In the check's Al₂O₃ on Si, the insulator's conduction edge over the channel's valence edge is 1.37 eV below the median of 4 series of measurements (whose values span 0.6 eV), and the barrier for holes is 1.87 eV above the median of 6 series of measurements (whose values span 1.0 eV). In the check's AlN on Si, the insulator's conduction edge over the channel's valence edge is 1.70 eV below one group's measured value, and the barrier for holes is 0.53 eV below what follows from that group's gap of the insulator. Nitrogen moves the valence edge, and this design may miss by another amount.", "percent_of_stacks_with_a_gap": 60.0, "channel_gap_ev": 1.117, "values": {"electron_barrier_ev": null, "hole_barrier_ev": null, "insulator_gap_ev": 5.518, "density_g_cm3": 2.615, "optical_permittivity": 3.04}, "standard_errors_of_sampling": {"electron_barrier_ev": null, "hole_barrier_ev": null, "insulator_gap_ev": 0.101, "density_g_cm3": 0.038, "optical_permittivity": 0.044}, "standard_deviation_between_stacks_ev": 0.692, "with_the_glass_edges_from": {"r2scan": {"electron_barrier_ev": null, "hole_barrier_ev": null}, "hse06": {"electron_barrier_ev": null, "hole_barrier_ev": null}, "dielectric_dependent_pbe0_at_rest": {"electron_barrier_ev": null, "hole_barrier_ev": null}}, "partly_crystallised_but_counted_with_the_rest": {"stacks": "0 of 10", "cells_of_the_glass": "0 of 6"}, "definitions": "The barrier for holes is the channel's valence edge less the insulator's, and that for electrons is the insulator's conduction edge less the channel's. By our own rule, the glass's valence edge passes over one filled level for every 20 anions, which in oxides usually puts it 0.2 to 0.7 eV under the highest, and with nitrogen can put it further. Its conduction edge passes over up to as many empty levels that are spread over fewer than ten atoms.", "run_times": ["r²SCAN and HSE06 on the channel's crystal in our DFT code (8 atoms): 26 s on 16 vCPUs (Intel Xeon).", "melt, quench and vibrations of the glass with PET-MAD, 6 runs (130 atoms): 3,363 to 4,250 s each on 4 vCPUs (AMD EPYC).", "r²SCAN relaxation of the glass in our DFT code, 6 runs (130 atoms): 141 to 482 s each on 16 vCPUs (AMD EPYC, Intel Xeon).", "levels of the glass in our DFT code, once with HSE06 and twice with dielectric-dependent PBE0, 6 runs (130 atoms): 267 to 592 s each on 16 vCPUs (Intel Xeon).", "melt and quench of the insulator on the channel with PET-MAD, 10 runs (247 atoms): 721 to 1,587 s each on 16 vCPUs (AMD EPYC, Intel Xeon).", "r²SCAN relaxation of the stack in our DFT code, 10 runs (247 atoms): 88 to 281 s each on 16 vCPUs (AMD EPYC, Intel Xeon)."]}